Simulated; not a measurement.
{"formula": "Hg2SnCl2", "space_group": "R-3m", "property": "orbital make-up of the electronic states", "method": {"name": "r²SCAN+rVV10, with Löwdin's projections of the states", "program": "our DFT code", "known_error": "In our tests on 61 crystals, our DFT code and VASP agreed within 0.05 eV on a centre and 1 point on a share nine times in ten, but another choice of orbitals often changes a share by 10 to 60% of itself, and typically moves a centre by 0.1 eV, or by 0.3 for an early metal's d and 0.7 for a metal's p."}, "notes": ["Our DFT code projects the states on free atoms' orbitals, made orthogonal by Löwdin's method, and our own script averages over energy, so counts and shares are approximate.", "A shell's centre is the mean energy of the middle 80% of its filled states, over all its element's atoms, and its marks are the means around their 10% and 90% points. Its count includes its share of the bonds, so a formally empty shell has one too.", "Energies are from the valence-band top, and states are counted down to −17 eV. A shell may have gaps between its marks, so its centre is a mean and needn't be a level. Weight in a distant band can pull a mark far out, and the centre too.", "The shares of the highest filled and the lowest empty state are means over any states that are degenerate with them. Those within 0.3 eV can differ, since a flatter band nearby can outweigh that state.", "These states are calculated without spin–orbit coupling, which would split Hg 5d and Sn 5p.", "The remaining notes are on the crystal's structure and ground state.", "The gap in r²SCAN+rVV10 is typically 20 to 30% too narrow, by our tests."], "caution": "Some of these results are doubtful; see the notes after them.", "values": {"filled_shells": {"Hg 5d": {"electrons_per_atom": 10.0, "centre_eV": -5.21, "lower_mark_eV": -5.7, "upper_mark_eV": -4.7}, "Sn 5s": {"electrons_per_atom": 2.0, "centre_eV": -5.71, "lower_mark_eV": -8.3, "upper_mark_eV": -1.5}, "Sn 5p": {"electrons_per_atom": 1.3, "centre_eV": null, "lower_mark_eV": null, "upper_mark_eV": -3.3}, "Cl 3p": {"electrons_per_atom": 5.4, "centre_eV": -3.97, "lower_mark_eV": -5.9, "upper_mark_eV": -2.1}}, "shares_within_0.3_eV_of_the_valence_band_top_percent": {"Cl 3p": 6, "Sn 5p": 4, "Hg 5d": 2, "Sn 5s": 1, "the rest": 88}, "shares_within_0.3_eV_of_the_conduction_band_bottom_percent": {"Sn 5p": 81, "Cl 3p": 3, "the rest": 16}, "shares_of_the_highest_filled_state_percent": {"Cl 3p": 20, "Sn 5s": 8, "Hg 5d": 1, "the rest": 71}, "shares_of_the_lowest_empty_state_percent": {"Sn 5p": 85, "the rest": 14}}, "structure": {"cell": {"a": 4.159, "c": 31.742}, "sites": [["Hg", "6c", 0, 0, 0.1344], ["Sn", "3a", 0, 0, 0], ["Cl", "6c", 0, 0, 0.3817]], "relaxed_in": "r²SCAN+rVV10", "starting_structure": "a calculated one from the Alexandria database"}, "ground_state": {"method": "r²SCAN+rVV10", "program": "our DFT code", "energy_above_hull_meV_per_atom": 165, "magnetic_order": "none"}, "notes_on_the_results": {"notes": ["Part of Sn 5p lies far down, among the s bands, which pull its lower mark down to −16.2 eV, and can pull its centre too, which comes out at −6.16 eV, so neither is given as a value.", "The rest of the states lies in shells that aren't named, such as most elements' outer s, or in no orbital, as between the atoms. At the valence-band top it is so large that the named shells are a poor description. Most metals' empty p shells aren't projected on, so their neighbours' counts and shares take in part of that weight."]}, "run_times": {"this_property": ["Our DFT code, r²SCAN+rVV10 single point with density of states (5 atoms, 7×7×7 k-mesh, 16×16×16 k-mesh for the density of states): 21 s on 16 vCPUs (Intel Xeon)."]}}